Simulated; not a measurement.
{"formula": "HoPdGe", "space_group": "Pmmn", "property": "relaxed structure and formation energy", "method": {"name": "r²SCAN", "program": "our DFT code", "known_error": "On compounds of trivalent lanthanides with 4f in the core in our tests, it missed measured volumes by 1.5% and five formation enthalpies by 0.1 eV per atom on average. Its competing phases and elements may have used any of our builds. Put on one zero, their energies agreed within 0.13 meV per atom in nine of ten, but about one magnetic run in fifty ended in another state."}, "notes": ["A learned potential took the relaxation's first steps, and DFT finished it. No distortion of lower symmetry was looked for, except any that an order of spins or orbitals brings, so the crystal may be unstable against one.", "The hull is built from a list of measured and predicted phases of these elements, in the same method. Most of those were relaxed by a learned potential and then loosely by DFT, which in a few left the potential's cell as it was.", "The states at the Fermi level are averaged over about 0.1 eV.", "A label such as Ho1 counts that element's sites, in the structure's order.", "Ho is calculated as trivalent, with its 4f electrons held in the core, so their moment and levels are left out. Its PAW file is pslibrary's, regenerated with an added f projector that was set by agreement with VASP.", "Holding 4f in the core leaves false steps in formation energy from one lanthanide to the next. The energy above the hull mostly cancels these steps. A frozen 4f shell overstates the lanthanides' contraction."], "values": {"formation_energy_eV_per_atom": -1.066, "energy_above_hull_meV_per_atom": 0, "band_gap_eV": 0.0, "states_at_fermi_level_per_eV_per_atom": 0.3, "unenhanced_sommerfeld_coefficient_mJ_per_K2_per_mol_of_atoms": 0.72, "density_g_per_cm3": 9.98, "volume_Å3_per_atom": 19.07, "magnetic_order_without_4f_moments": "none", "dimensions_of_bonding": 3, "is_polar": false, "nearest_neighbours_Å": {"Pd–Ge": 2.53, "Ho–Pd": 2.92, "Ho–Ge": 2.98}, "neighbours": {"Ho1": "6 Ge (2 at 2.98 and 4 at 3.00 Å), 6 Pd (2 at 3.19 and 4 at 3.20 Å) and 2 Ho at 3.50 Å", "Ho2": "6 Pd (2 at 3.08 and 4 at 3.11 Å), 6 Ge (4 at 3.09 and 2 at 3.17 Å) and 2 Ho at 3.53 Å", "Ho3": "6 Pd at 2.92 to 3.13 Å, 6 Ge at 3.03 to 3.20 Å and 2 Ho at 3.50 and 3.53 Å", "Pd1": "3 Ge (2 at 2.53 and 1 at 2.55 Å), 6 Ho at 2.92 to 3.19 Å and 1 Pd at 3.03 Å", "Pd2": "4 Ge (2 at 2.56, 1 at 2.59 and 1 at 2.81 Å) and 6 Ho at 2.97 to 3.20 Å", "Ge1": "4 Pd (1 at 2.55, 2 at 2.56 and 1 at 2.81 Å) and 6 Ho at 2.98 to 3.20 Å", "Ge2": "3 Pd (2 at 2.53 and 1 at 2.59 Å), 1 Ge at 2.70 Å and 6 Ho (2 at 3.00, 1 at 3.15 and 3 at 3.17 Å)"}, "lowest_mixture_of_other_formulas": [{"formula": "Ho3Pd2Ge3", "space_group": "Cmcm", "share_of_atoms": 0.667, "formation_energy_eV_per_atom": -1.035, "structure_is_from": "Alexandria"}, {"formula": "HoPd2Ge", "space_group": "Pnma", "share_of_atoms": 0.333, "formation_energy_eV_per_atom": -0.955, "structure_is_from": "the Materials Project"}], "energy_above_that_mixture_meV_per_atom": -57}, "structure": {"origin_choice": 2, "cell": {"a": 4.376, "b": 13.874, "c": 7.54}, "sites": [["Ho", "2a", 0.25, 0.25, 0.2032], ["Ho", "2b", 0.25, 0.75, 0.2109], ["Ho", "4e", 0.25, 0.0014, 0.2846], ["Pd", "4e", 0.25, 0.1409, 0.5754], ["Pd", "4e", 0.25, 0.5953, 0.9181], ["Ge", "4e", 0.25, 0.1071, 0.9077], ["Ge", "4e", 0.25, 0.6528, 0.5909]], "relaxed_in": "r²SCAN", "before_relaxation": {"source": "a calculated one from the Materials Project", "space_group": "Pmmn", "origin_choice": 2, "cell": {"a": 4.335, "b": 13.838, "c": 7.471}, "sites": [["Ho", "2a", 0.25, 0.25, 0.2028], ["Ho", "2b", 0.25, 0.75, 0.2093], ["Ho", "4e", 0.25, 0.0013, 0.2875], ["Pd", "4e", 0.25, 0.1411, 0.5761], ["Pd", "4e", 0.25, 0.5954, 0.9177], ["Ge", "4e", 0.25, 0.1053, 0.908], ["Ge", "4e", 0.25, 0.6528, 0.5914]]}}, "notes_on_the_results": {"notes": ["The formation energy is relative to hcp Ho (taken without spin, though weak 5d moments would lower that metal by about 20 meV per atom in r²SCAN with 4f frozen), fcc Pd (ferromagnetic in r²SCAN, unlike the real metal; the moments lower that metal by about 10 meV per Pd atom) and diamond Ge.", "Another structure of this formula, one built by analogy with a form of CePdGe, in space group Pnma, is level with the crystal, and has nearly the same volume.", "The relaxed crystal is itself among the listed phases, one from the Materials Project, and the Materials Project or the COD lists a sample in its space group.", "No lower state came from starting with parallel spins."]}, "run_times": {"relaxation_and_ground_state": ["The learned potential PET-OMat, first guess at the structure, which DFT may not use (24 atoms): 14 s on 4 vCPUs (AMD EPYC).", "Our DFT code, r²SCAN single point, 2 runs (24 atoms): 28 s (72 k-points, light settings) and 43 s (24 k-points, spin-polarised) on 4 vCPUs (AMD EPYC).", "Our DFT code, r²SCAN single point, 3 runs (24 atoms): from 18 s (72 k-points, spin-polarised, light settings) to 24 s (210 k-points) on 16 vCPUs (AMD EPYC), summing to 61 s.", "Our DFT code, r²SCAN relaxation (24 atoms, 135 k-points, 6 steps): 40 s on 16 vCPUs (AMD EPYC).", "Our DFT code, r²SCAN single point with band energies (24 atoms, 96 k-points, bands at 115 k-points): 48 s on 16 vCPUs (AMD EPYC).", "Together these used 45 vCPU-minutes."]}}